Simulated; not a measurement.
{"formula": "Dy2Al", "space_group": "Pnma", "property": "relaxed structure and formation energy", "method": {"name": "r²SCAN", "program": "our DFT code", "known_error": "On compounds of trivalent lanthanides with 4f in the core in our tests, it missed measured volumes by 1.5% and five formation enthalpies by 0.1 eV per atom on average. Its competing phases and elements may have used one too. Put on one zero, their energies agreed within 0.13 meV per atom in nine of ten, but about one magnetic run in fifty ended in another state."}, "notes": ["A learned potential took the relaxation's first steps, and DFT finished it. No distortion of lower symmetry was looked for, except any that an order of spins or orbitals brings, so the crystal may be unstable against one.", "The hull is built from a list of measured and predicted phases of these elements, in the same method. Most of those were relaxed by a learned potential and then loosely by DFT, which in a few left the potential's cell as it was.", "The states at the Fermi level are averaged over about 0.1 eV.", "A label such as Dy1 counts that element's sites, in the structure's order.", "Dy is calculated as trivalent, with its 4f electrons held in the core, so their moment and levels are left out. Its PAW file is pslibrary's, regenerated with an added f projector that was set by agreement with VASP."], "caution": "Some of these results are doubtful; see the notes after them.", "values": {"formation_energy_eV_per_atom": -0.338, "energy_above_hull_meV_per_atom": 0, "band_gap_eV": 0.0, "states_at_fermi_level_per_eV_per_atom": 0.75, "unenhanced_sommerfeld_coefficient_mJ_per_K2_per_mol_of_atoms": 1.76, "density_g_per_cm3": 7.47, "volume_Å3_per_atom": 26.1, "magnetic_order_without_4f_moments": "none", "dimensions_of_bonding": 3, "is_polar": false, "nearest_neighbours_Å": {"Dy–Al": 3.05}, "neighbours": {"Dy1": "5 Al (2 at 3.14, 1 at 3.18 and 2 at 3.55 Å) and 8 Dy at 3.36 to 3.60 Å", "Dy2": "5 Al at 3.05 to 3.41 Å and 8 Dy at 3.40 to 3.82 Å", "Al": "10 Dy at 3.05 to 3.55 Å"}, "lowest_mixture_of_other_formulas": [{"formula": "DyAl", "space_group": "Pbcm", "share_of_atoms": 0.667, "formation_energy_eV_per_atom": -0.478, "structure_is_from": "the Materials Project"}, {"formula": "Dy", "share_of_atoms": 0.333}], "energy_above_that_mixture_meV_per_atom": -19}, "structure": {"cell": {"a": 6.536, "b": 5.088, "c": 9.417}, "sites": [["Dy", "4c", 0.0255, 0.25, 0.2091], ["Dy", "4c", 0.1909, 0.25, 0.5737], ["Al", "4c", 0.2109, 0.25, 0.8972]], "relaxed_in": "r²SCAN", "before_relaxation": {"source": "a calculated one from the Materials Project", "space_group": "Pnma", "cell": {"a": 6.546, "b": 5.084, "c": 9.422}, "sites": [["Dy", "4c", 0.0267, 0.25, 0.2092], ["Dy", "4c", 0.1899, 0.25, 0.5736], ["Al", "4c", 0.2099, 0.25, 0.897]]}}, "notes_on_the_results": {"notes": ["The formation energy is relative to hcp Dy (with weak ferromagnetic 5d moments in r²SCAN; another order or stacking of that metal may lie slightly lower) and fcc Al.", "Learned potentials relaxed some other structures of this formula and put them higher, and DFT didn't calculate them, so one may still be lower. The nearest is in space group P6_3/mmc, and is estimated to lie about 10 meV per atom higher.", "The relaxed crystal is itself among the listed phases, one from the Materials Project, and the Materials Project or the COD lists a sample in its space group.", "Formation energies here have false steps from one lanthanide to the next. The energy above the hull mostly cancels these steps. These calculations overstate the lanthanides' contraction. In our r²SCAN tests against measured cells, insulators' volumes were typically 2% too large with Pr or Nd and 1 to 2% too small with Dy to Tm, against 0.5% too large with Y, La or Lu.", "No lower state came from starting with parallel or opposed spins.", "In r²SCAN the crystal came out without moments, but a metal with much Dy can have a lower state with weak 5d moments, as the element has. Its formation energy, and any height above the hull, would then be slightly too high."]}, "run_times": {"relaxation_and_ground_state": ["The learned potential PET-OMat, first guess at the structure, which DFT may not use (12 atoms): 8 s on 4 vCPUs (Intel Xeon).", "Our DFT code, r²SCAN single point, 8 runs (12 atoms): from 11 s (120 k-points, light settings) to 48 s (108 k-points, spin-polarised, light settings) on 4 vCPUs (AMD EPYC), summing to 3.6 min.", "Our DFT code, r²SCAN single point, 4 runs: from 9 s (12 atoms, 280 k-points) to 30 s (24 atoms, 60 k-points, spin-polarised, light settings) on 16 vCPUs (AMD EPYC), summing to 76 s.", "Our DFT code, r²SCAN relaxation (12 atoms, 120 k-points, 6 steps): 15 s on 16 vCPUs (AMD EPYC).", "Our DFT code, r²SCAN single point with band energies (12 atoms, 144 k-points, bands at 150 k-points): 15 s on 16 vCPUs (AMD EPYC).", "Together these used 43 vCPU-minutes."]}}